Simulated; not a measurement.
{"formula": "Cs5SbS4Br2", "space_group": "Amm2", "property": "relaxed structure and formation energy", "method": {"name": "r²SCAN+rVV10", "program": "dft"}, "notes": ["A learned potential took the relaxation's first steps, and DFT finished it. No distortion of lower symmetry was looked for, except any that an order of spins or orbitals brings, so the crystal may be unstable against one.", "The values with spin–orbit coupling rest on a further run, with no atom moved. All the others leave it out.", "The hull is built from a list of measured and predicted phases of these elements, in the same method. Most of those were relaxed by a learned potential and then loosely by DFT, which in a few left the potential's cell as it was.", "A label such as Cs1 counts that element's sites, in the structure's order.", "Our list of phases has no other structure of this formula, so none was compared.", "The gap in r²SCAN+rVV10 is typically 20 to 30% too narrow, by our tests."], "structure": {"cell": {"a": 10.574, "b": 11.447, "c": 8.297}, "sites": [["Cs", "2a", 0, 0, 0], ["Cs", "8f", 0.2683, 0.1871, 0.4687], ["Sb", "2b", 0.5, 0, 0.9445], ["S", "4c", 0.3179, 0, 0.1063], ["S", "4e", 0.5, 0.1627, 0.7735], ["Br", "4d", 0, 0.2322, 0.7229]], "relaxed_in": "r²SCAN+rVV10", "before_relaxation": {"source": "a calculated one from the Alexandria database", "space_group": "Amm2", "cell": {"a": 10.617, "b": 12.069, "c": 8.526}, "sites": [["Cs", "2a", 0, 0, 0], ["Cs", "8f", 0.2708, 0.193, 0.4757], ["Sb", "2b", 0.5, 0, 0.9525], ["S", "4c", 0.3183, 0, 0.1147], ["S", "4e", 0.5, 0.1565, 0.7851], ["Br", "4d", 0, 0.2328, 0.73]]}}, "values": {"formation_energy_eV_per_atom": -1.37, "energy_above_hull_meV_per_atom": 74, "cohesive_energy_eV_per_atom": 3.2, "band_gap_eV": 2.81, "gap_is_direct": true, "least_direct_gap_eV": 2.81, "density_g_per_cm3": 3.55, "volume_Å3_per_atom": 41.84, "magnetic_order": "none", "formation_energy_with_spin_orbit_eV_per_atom": -1.367, "band_gap_with_spin_orbit_eV": 2.81, "least_direct_gap_with_spin_orbit_eV": 2.81, "dimensions_of_bonding": 3, "is_polar": true, "nearest_neighbours_Å": {"Sb–S": 2.34, "Cs–S": 3.4, "Cs–Br": 3.51}, "neighbours": {"Cs1": "2 S at 3.47 Å and 4 Br (2 at 3.51 and 2 at 3.58 Å)", "Cs2": "4 S at 3.40 to 3.80 Å and 2 Br at 3.57 and 3.61 Å", "Sb": "4 S (2 at 2.34 and 2 at 2.35 Å) [SbS₄ tetrahedron]", "S1": "1 Sb at 2.35 Å and 5 Cs (1 at 3.47, 2 at 3.73 and 2 at 3.80 Å)", "S2": "1 Sb at 2.34 Å and 4 Cs (2 at 3.40 and 2 at 3.53 Å)", "Br": "6 Cs at 3.51 to 3.61 Å"}, "lowest_mixture_of_other_formulas": [{"formula": "Cs3SbS4", "space_group": "Pnma", "share_of_atoms": 0.667, "formation_energy_eV_per_atom": -1.135, "structure_is_from": "the Materials Project"}, {"formula": "CsBr", "space_group": "Pm-3m", "share_of_atoms": 0.333, "formation_energy_eV_per_atom": -2.06, "structure_is_from": "the Materials Project"}], "energy_above_that_mixture_meV_per_atom": 74}, "notes_on_the_results": {"notes": ["The formation energy is relative to bcc Cs, rhombohedral Sb, orthorhombic S₈ and solid Br₂.", "No moments survive from a start with parallel spins.", "The band gap is direct, at the zone-boundary point k = (0, 1, 0). Here k is in the reciprocal axes of the conventional cell."], "on_the_method": {"known_error": "On compounds with a large volume per atom in our tests, it missed measured formation enthalpies by 0.06 eV per atom and volumes by 1.7% on average. Its competing phases and elements may have used any of our builds. Put on one zero, their energies agreed within 0.13 meV per atom in nine of ten, but about one magnetic run in fifty ended in another state."}}, "run_times": {"relaxation_and_ground_state": ["The learned potential PET-MAD, first guess at the structure, which DFT may not use (12 atoms): 12 s on 4 vCPUs (AMD EPYC).", "r²SCAN+rVV10 single point, 2 runs (12 atoms): 16 s (16 k-points) and 50 s (24 k-points, spin-polarised) on 4 vCPUs (Intel Xeon).", "r²SCAN+rVV10 relaxation, 2 runs (12 atoms): 16 s (96 k-points, 2 steps) and 20 s (24 k-points, 6 steps) on 16 vCPUs (Intel Xeon).", "r²SCAN+rVV10 single point with band energies, 2 runs (12 atoms, 24 k-points): 14 s (bands at 23 k-points) and 23 s (bands at 42 k-points) on 16 vCPUs (Intel Xeon).", "r²SCAN+rVV10+SOC single point with band energies (12 atoms, 16 k-points, bands at 9 k-points): 19 s on 16 vCPUs (Intel Xeon).", "Together these used 30 vCPU-minutes."]}}